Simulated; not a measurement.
{"formula": "RbCd(CO3)F", "space_group": "P-6c2", "property": "lattice thermal conductivity", "of": {"temperature_K": 600}, "method": {"name": "the phonons' Boltzmann equation with three-phonon, four-phonon and isotope scattering, and wave-like tunnelling between branches, on forces from r²SCAN", "program": "The DFT code, phono3py 4.13 and FourPhonon 1.3, with our own scripts for the force constants", "known_error": "In our tests near 300 K, some in PBEsol, crystals that were too anharmonic for this method or had imaginary modes came out at 0.3 to 4 times the measured value."}, "notes": ["Wavevectors q are in the reciprocal axes of the conventional cell.", "The remaining notes are on the crystal's structure and ground state.", "The gap in r²SCAN is typically 20 to 30% too narrow, by our tests."], "caution": "Some of these results are doubtful; see the notes after them.", "structure": {"cell": {"a": 5.215, "c": 9.093}, "sites": [["Rb", "2a", 0, 0, 0], ["Cd", "2d", "1/3", "2/3", 0.25], ["C", "2f", "2/3", "1/3", 0.25], ["O", "6k", 0.3952, 0.1231, 0.25], ["F", "2c", "1/3", "2/3", 0]], "relaxed_in": "r²SCAN", "starting_structure": "a measured one from the Crystallography Open Database"}, "values": {"conductivity_W_per_m_K": null}, "ground_state": {"method": "r²SCAN", "program": "dft", "energy_above_hull_meV_per_atom": 0, "magnetic_order": "none"}, "notes_on_the_results": {"notes": ["The conductivity isn't settled, since at 600 K the calculated widths of its phonons are on average 22.0% of their frequencies, counting none as over 100%, and we trust this perturbation theory only up to 8%. Without four-phonon scattering, whose calculated rates are unsure once they are so high, the mean width would be 9.1%. The fitted force constants give no imaginary phonon.", "The solution itself came to 0.75 W/(m K), as a mean over directions. That and the figures below may be far off, and count as no values. In our tests, crystals that were too anharmonic mostly came out at 0.4 to 0.9 times their measured conductivities, but CuI at 4 times. The force constants were fitted to the forces in 86 randomly displaced supercells, with Born charges found by perturbation theory with r²SCAN.", "By direction, the solution came to 0.70 W/(m K) in the plane of a and b, and 0.86 along c.", "The heat capacity is 2.37 MJ/(m³ K). In displacements as large as classical thermal motion's, the cubic forces are 21% of the harmonic ones. The strongest bonds set that figure, which says little of a loosely held atom. Over all the modes, most of which carry little heat, the phonons' widths are on average 22.0% of their frequencies, and would be 9.1% without four-phonon scattering. Four-phonon collisions make 42% of the scattering of those that carry the heat.", "Half of the heat is carried by phonons below 40 cm⁻¹, and nine tenths below 139, in a spectrum that reaches 1516 and whose widest gap runs from 1088 to 1430. Half is carried by free paths of over 3.5 nm, in modes that hold 0.83% of the heat capacity. Half is carried by phonons that are faster than 2.0 km/s, and half by those that live longer than 1.4 ps. These medians follow whichever modes still carry the heat, so more scattering can raise them.", "By frequency, in steps of 25 cm⁻¹ from zero, the shares of the heat are 20, 40, 14, 8, 6, 3, 0, 0, 1 and 2%, with 5% above 250. By branch, counted from the lowest at each wavevector, the first 6 carry 19, 22, 23, 4, 7 and 1%, and the other 36 together 24%.", "These are the 8 modes with the largest shares of the heat on this mesh of 605 wavevectors, each with its number of equivalent wavevectors, its frequency, speed and lifetime, and their joint share: branch 3 at q = (1/11, 0, 0), ×6, 27 cm⁻¹, 3.9 km/s, 5.8 ps, 7.3%; branch 3 at q = (1/11, 0, 1/5), ×12, 40 cm⁻¹, 4.0 km/s, 2.3 ps, 5.9%; branch 2 at q = (1/11, 0, 0), ×6, 14 cm⁻¹, 2.1 km/s, 12 ps, 4.6%; branch 3 at q = (0, 0, 1/5), ×2, 34 cm⁻¹, 4.5 km/s, 6.0 ps, 4.4%; branch 2 at q = (1/11, 0, 1/5), ×12, 24 cm⁻¹, 2.3 km/s, 5.1 ps, 4.4%; branch 1 at q = (1/11, 0, 1/5), ×12, 19 cm⁻¹, 1.9 km/s, 6.1 ps, 3.8%; branch 1 at q = (1/11, 0, 0), ×6, 12 cm⁻¹, 1.8 km/s, 8.0 ps, 2.2%; branch 5 at q = (1/11, 0, 2/5), ×12, 68 cm⁻¹, 3.9 km/s, 1.1 ps, 2.0%. The modes nearest Γ also stand for the longer waves that the mesh misses, so their shares, and those of the lowest frequencies, depend on the mesh. The four-phonon rates are sampled at random, so the lifetime and share of a mode that is scattered mostly that way can be far off.", "It would be 53% higher without four-phonon scattering, the same with one isotope of each element, and the same by relaxation times. Tunnelling between modes gives 50% of it, or 0.37 W/(m K), which is left out of the shares of the heat above. Our own correction for the longest sound waves, which phono3py's mesh samples poorly, gives 7% of the conductivity. In grains of 100 nm, whose walls scatter every phonon, it is 0.72 W/(m K), or 96% as much. Of the heat in those grains, tunnelling aside, half is carried below 43 cm⁻¹ and nine tenths below 145, and the lowest three branches carry 61%. With the bulk crystal's tunnelling, the conductivity within such a grain is 0.67 W/(m K) along a, 0.67 along b and 0.82 along c. Tunnelling isn't calculated again for the mean values without four-phonon scattering, with one isotope of each element and in grains, but is held at 0.37 W/(m K).", "By the fitted force constants, the lowest optical mode at Γ is 65 cm⁻¹, moving the atoms mostly perpendicular to c, with 71% of its kinetic energy on Cd and 23% on O; and the lowest mode of the waves that double the cell, at A, is 34 cm⁻¹, moving the atoms mostly perpendicular to c, with 39% of its kinetic energy on Cd, 33% on Rb and 17% on O. Under 40 cm⁻¹ the fit can be off by tens of cm⁻¹, and can hide a weak instability.", "At 600 K its phonons are strongly damped. Heat then also shifts their frequencies, which is left out, and can change the value by a third or more. The widths and the four-phonon share may be too high, and the conductivity too low, since the crystal has stiff bonds, with phonons up to 1516 cm⁻¹, and where such bonds swing, as in a molecular ion, this method can overstate four-phonon scattering.", "A separate calculation of its harmonic spectrum, by frozen waves, found no imaginary mode at its own wavevectors."]}, "run_times": {"this_property": ["Drawing of randomly displaced supercells: 2 s on 4 vCPUs (AMD EPYC).", "r²SCAN single point, 68 runs: from 8 s (56 atoms, 6 k-points) to 22 s (70 atoms, 2×2×2 k-mesh) on 16 vCPUs (AMD EPYC), summing to 14 min.", "r²SCAN single point, 22 runs: from 17 s (42 atoms, 6 k-points) to 29 s (70 atoms, 3 k-points) on 4 vCPUs (AMD EPYC), summing to 8.4 min.", "r²SCAN DFPT permittivity and Born charges with their ground state (14 atoms, 75 k-points, further k-points of its own for the field's response): 12 s on 16 vCPUs (AMD EPYC).", "phono3py and FourPhonon, phonon Boltzmann transport with three-phonon scattering and randomly sampled four-phonon processes, after a fit of force constants to given forces (14 atoms, 605 three-phonon q-points): 2.4 min on 16 vCPUs (AMD EPYC).", "Together these used 5.1 vCPU-hours."]}}